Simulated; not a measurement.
{"formula": "LaMg4Sn2", "space_group": "P4_2/mnm", "property": "Mössbauer parameters", "of": {"nucleus": "119Sn"}, "method": {"name": "r²SCAN", "program": "dft", "known_error": "In our tests its isomer shifts missed 27 measured ones by 0.12 mm/s on average, and its splittings were typically a quarter off, and too large for tin(II)."}, "notes": ["The parameters are for atoms at rest. Velocities are for the γ ray of 23.87 keV. The splitting has the sign of eQVzz, for the excited level's tabulated quadrupole moment Q of −132 mb (Stone, IAEA, INDC(NDS)-0833, 2021).", "The isomer shift is against CaSnO₃ or SnO₂, from the density at the nucleus by a straight line that is fitted to the measured shifts of 27 sites. How well it ranks similar crystals hasn't been tested.", "Spin–orbit coupling is left out, which can move the gradients at and beside Sn. In our tests it moved some heavy elements' by next to nothing, and Bi's in Bi₂Se₃ by over half."], "structure": {"cell": {"a": 8.81, "c": 4.574}, "sites": [["La", "2a", 0, 0, 0], ["Mg", "8i", 0.153, 0.5928, 0], ["Sn", "4f", 0.2956, 0.2956, 0]], "relaxed_in": "r²SCAN", "starting_structure": "a calculated one from the Open Quantum Materials Database"}, "values": {"sites": {"Sn": {"isomer_shift_mm_per_s": 1.89, "quadrupole_splitting_mm_per_s": -0.73, "Vzz_1e21_V_per_m2": 8.73, "asymmetry": 0.13, "Vzz_axis": "at right angles to c"}}}, "ground_state": {"method": "r²SCAN", "program": "dft", "energy_above_hull_meV_per_atom": 19, "magnetic_order": "none"}, "notes_on_the_results": {"notes": ["By Löwdin's projections, Sn's valence shell holds 1.63 s and 4.04 p electrons, of which the p orbital along the axis of Vzz holds 1.32 electrons, and the two across it 1.36 each on average. These counts move charge from anions to cations, so they compare only between sites with like neighbours, and to about 0.03 electron. In our tests an imbalance of under 0.2 electron followed the gradient poorly. In a few test crystals an s electron was worth about +3.6 mm/s of shift, and a p electron −0.4."]}, "run_times": {"this_property": ["r²SCAN single point with electric field gradients (14 atoms, 500 k-points): 17 s on 16 vCPUs (AMD EPYC).", "r²SCAN single point with electric field gradients (14 atoms, 252 k-points): 26 s on 4 vCPUs (AMD EPYC).", "r²SCAN single point (14 atoms, 252 k-points): 53 s on 4 vCPUs (AMD EPYC).", "Together these used 9.8 vCPU-minutes."]}}